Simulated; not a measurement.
{"formula": "NaBi3O2(AsO4)2", "space_group": "P1", "property": "refractive index and optical absorption", "method": {"name": "r²SCAN by independent particles, moved to HSE06's gap, without excitons, local fields, phonons or spin–orbit coupling", "program": "dft", "known_error": "In our tests on 54 crystals with direct gaps over 1.2 eV, it missed the refractive index measured below the gap by 3% on average, while Abbe numbers were about a quarter too high, and absorption near the edge was often only half the measured."}, "notes": ["If p, d or f levels of Bi form a band edge, spin–orbit coupling mixes them, which can brighten a weak or forbidden transition, though not one that parity forbids, and can shrink the spread between polarisations.", "The onsets share the error of HSE06's gap. In our tests on 56 compounds of Tl, Pb or Bi, HSE06 without spin–orbit coupling missed the measured gap by 0.5 eV on average, and was usually too wide.", "Coordinates of k are in the reciprocal axes of the conventional cell.", "The remaining notes are on the crystal's structure and ground state.", "With spin–orbit coupling a gap in r²SCAN is usually too narrow, so it needn't be nearer the real one than the gap without."], "caution": "Some of these results are doubtful; see the notes after them.", "structure": {"cell": {"a": 5.463, "b": 7.152, "c": 7.142, "alpha": 66.12, "beta": 85.12, "gamma": 68.15}, "sites": [["Na", "1a", 0, 0, 0], ["Bi", "1a", 0.0735, 0.0465, 0.4682], ["Bi", "1a", 0.4403, 0.3043, 0.6121], ["Bi", "1a", 0.6258, 0.7256, 0.866], ["As", "1a", 0.3304, 0.3583, 0.0684], ["As", "1a", 0.7231, 0.6893, 0.3737], ["O", "1a", -0.0197, 0.7523, 0.3992], ["O", "1a", 0.0624, 0.3109, 0.0358], ["O", "1a", 0.2598, 0.6319, -0.0045], ["O", "1a", 0.2831, 0.0317, 0.7285], ["O", "1a", 0.4432, 0.2146, 0.3204], ["O", "1a", 0.4893, 0.736, 0.542], ["O", "1a", 0.5732, 0.2816, 0.919], ["O", "1a", 0.5763, 0.8292, 0.1332], ["O", "1a", 0.7835, 1.0086, 0.6985], ["O", "1a", 0.8162, 0.4111, 0.4468]], "relaxed_in": "r²SCAN", "starting_structure": "a guess, made by putting other elements into another crystal's structure, and relaxing or resizing it with learned potentials"}, "values": {"refractive_index_at_long_wavelengths": 2.02, "electronic_permittivity": 4.1, "refractive_index_at_589_nm": 2.08, "refractive_index_at_589_nm_by_polarisation": {"at 57° from b": 2.04, "along c": 2.08, "at 33° from a": 2.12}, "birefringence_at_long_wavelengths": 0.071, "birefringence_at_589_nm": 0.08, "abbe_number": 27, "onset_of_direct_absorption_at_1_per_μm_eV": 4.48, "onset_above_band_gap_eV": 0.45, "onset_of_direct_absorption_at_10_per_μm_eV": 5.01, "direct_absorption_at_589_nm_per_μm": 0, "efficiency_of_an_ideal_solar_cell_0.5_μm_thick_by_direct_absorption_percent": 0.0}, "ground_state": {"method": "r²SCAN", "program": "dft", "energy_above_hull_meV_per_atom": 0, "magnetic_order": "none"}, "notes_on_the_results": {"notes": ["Every transition is moved up by 0.80 eV, which makes the least direct gap 4.04 eV, as in HSE06. That is also its band gap.", "The transition across r²SCAN's least direct gap, at the zone-boundary point k = (0, 0.5, 0.5), is weak: its Kane energy 2|p|²/m is 0.18 eV, as a mean over polarisations. The first transition at that point whose mean Kane energy is 1 eV or more lies 0.83 eV higher.", "Direct absorption that is under 1 per μm, but can still matter in a thick piece, begins at the least direct gap of 4.04 eV.", "Some polarisation reaches 1 per μm at 4.20 eV, and at 4.73 eV all of them do, a spread of 0.53 eV. The first polarisation lies at 61° from b and the last at 22° from a, 80° apart.", "Up to 11 eV, the mean ε₂, smoothed by 0.1 eV, has a peak of 6.1 at 6.5 eV.", "Spin–orbit coupling, which is left out, narrows the least direct gap by 0.42 eV, and may move the onsets by as much.", "The remaining notes are on the crystal's structure and ground state.", "Without spin–orbit coupling, a wide gap in r²SCAN of an oxide of Bi is typically within about 10% of the measured edge of absorption."]}, "run_times": {"this_property": ["HSE06 single point with band energies (16 atoms, 36 k-points, bands at 6 k-points): 29 s on 16 vCPUs (AMD EPYC).", "r²SCAN single point with independent-particle optics (16 atoms, 80 k-points, 122 bands, k·p interpolation between the k-points): 3.0 min on 4 vCPUs (Intel Xeon).", "r²SCAN single point with independent-particle optics (16 atoms, 80 k-points, 1 k-point for the optics, 26 empty bands): 12 s on 16 vCPUs (AMD EPYC).", "Together these used 23 vCPU-minutes."]}}